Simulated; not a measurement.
{"formula": "Sc4CSb2", "space_group": "I4/mmm", "property": "plasma frequency and Fermi velocity", "method": {"name": "r²SCAN", "program": "The DFT code and BoltzTraP2 26.3.1", "known_error": "In our tests on 28 metals, its plasma frequencies missed the measured ones by 13% in the median and were mostly too high, most of all in the magnets Fe and FeSn, at 1.7 and 2.6 times the measured."}, "notes": ["BoltzTraP2 interpolated the bands from 161 irreducible k-points. The sums over the Fermi surface are at 300 K, without spin–orbit coupling. The plasma frequency is Drude's, unscreened. All electrons are taken to have one mean free path λ, which isn't calculated. Correlations that make electrons heavier are left out.", "These are the figures of the magnetic order that is given, and can change much with that order."], "caution": "The crystal's structure or ground state is in some doubt; see the notes after the results.", "values": {"plasma_frequency_eV": 2.64, "rms_fermi_velocity_1e5_m_per_s": 2.82, "resistivity_times_mean_free_path_1e-16_ohm_m2": 21.6, "lowest_plasma_frequency_eV": 2.23, "highest_plasma_frequency_eV": 2.82, "resistivity_times_mean_free_path_along_best_axis_1e-16_ohm_m2": 19.1, "resistivity_times_mean_free_path_along_worst_axis_1e-16_ohm_m2": 29.7, "spin_polarisation_of_current_percent": 25}, "structure": {"cell": {"a": 4.441, "c": 14.855}, "sites": [["Sc", "4c", 0, 0.5, 0], ["Sc", "4e", 0, 0, 0.1542], ["C", "2a", 0, 0, 0], ["Sb", "4e", 0, 0, 0.3555]], "relaxed_in": "r²SCAN", "starting_structure": "a calculated one from the Open Quantum Materials Database"}, "ground_state": {"method": "r²SCAN", "program": "dft", "energy_above_hull_meV_per_atom": 0, "magnetic_order": "ferromagnetic", "kind_of_order_is_decided_in_this_method": false}, "notes_on_the_results": {"notes": ["The plasma frequency is 2.82 eV in the ab plane and 2.23 along c, with a root mean square of 2.64.", "The resistivity times λ is 19.1 × 10⁻¹⁶ Ω m² in the ab plane and 29.7 along c, with a harmonic mean of 21.6.", "The mean plasma frequency is 2.08 eV for the majority spin and 1.62 eV for the minority spin, which add in squares. In these sums the two spins have 0.46 and 0.24 states per eV and atom, with root-mean-square velocities of 2.75 and 2.94 × 10⁵ m/s. With one relaxation time, the current's spin polarisation is 25%, in favour of the majority spin.", "The remaining notes are on the crystal's structure and ground state.", "The magnetic order is undecided, since the lowest states are too close to rank with confidence. DFT often gives a metal weak moments that the real one lacks, so this one's may not be real."]}, "run_times": {"this_property": ["r²SCAN single point with band energies, 3 runs (7 atoms, 800 k-points, spin-polarised): from 10 s (bands at 161 k-points) to 26 s (bands at 320 k-points) on 16 vCPUs (AMD EPYC), summing to 51 s.", "BoltzTraP2, band interpolation and Boltzmann transport, 2 runs (7 atoms, 14 bands): 4 s (60 irreducible k-points) and 4 s (161 irreducible k-points) on 4 vCPUs (Intel Xeon).", "Together these used 14 vCPU-minutes."]}}